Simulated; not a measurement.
{"formula": "Mn2SiO3(OH)2·H2O", "space_group": "Pca2_1", "property": "electric field gradients and quadrupole couplings", "method": {"name": "r²SCAN+U+rVV10 (U = 1.7 eV on Mn)", "program": "dft", "known_error": "In our tests on 74 crystals, none a known magnet or with a U, 83 quadrupole couplings lay typically 10% from the measured ones, but small ones can be far off, and in four salts with nearly degenerate d orbitals Fe's Mössbauer splittings were mostly 1.6 to 3 times too large."}, "notes": ["The gradients are for atoms at rest. Vzz is the tensor's principal value of largest size. A coupling is the size of eQVzz/h, for the isotope's tabulated quadrupole moment Q (Stone, IAEA, INDC(NDS)-0833, 2021). A site's number counts its element's sites in the structure's order.", "The gradients are those of the magnetic state, whose order, uneven filling of the orbitals or slight distortion can give a site a gradient or an asymmetry that the structure's symmetry forbids. Where it makes a site's atoms differ, the largest is given. An NQR line leaves out the hyperfine field of that order, which would split it.", "Our tests had no ²H. Where water or a CH₃, NH₃ or NH₄ group turns, a measured coupling is an average, and can be far smaller.", "The remaining notes are on the crystal's structure and ground state.", "In our tests on oxides of divalent Mn or Ni, the gap in r²SCAN with a U was mostly too narrow, by up to 1.8 eV.", "r²SCAN+U+rVV10 can choose the wrong magnetic order, or give one to a crystal that really has none."], "caution": "Some of these results are doubtful; see the notes after them.", "values": {"sites": {"Mn1": {"Vzz_1e21_V_per_m2": -3.76, "asymmetry": 0.83, "Vzz_axis": "towards a neighbouring O", "isotope": "55Mn", "quadrupole_coupling_size_MHz": 30.0, "highest_NQR_line_MHz": 8.16}, "Mn2": {"Vzz_1e21_V_per_m2": 3.82, "asymmetry": 0.57, "Vzz_axis": "at 88° to its shortest bond (to O)", "isotope": "55Mn", "quadrupole_coupling_size_MHz": 30.5, "highest_NQR_line_MHz": 8.66}, "H1": {"Vzz_1e21_V_per_m2": 2.59, "asymmetry": 0.11, "isotope": "2H", "quadrupole_coupling_size_MHz": 0.179, "highest_NQR_line_MHz": 0.139}, "H2": {"Vzz_1e21_V_per_m2": 2.27, "asymmetry": 0.14, "isotope": "2H", "quadrupole_coupling_size_MHz": 0.157, "highest_NQR_line_MHz": 0.123}, "H3": {"Vzz_1e21_V_per_m2": 4.23, "asymmetry": 0.0, "isotope": "2H", "quadrupole_coupling_size_MHz": 0.292, "highest_NQR_line_MHz": 0.219}, "H4": {"Vzz_1e21_V_per_m2": 4.09, "asymmetry": 0.01, "isotope": "2H", "quadrupole_coupling_size_MHz": 0.283, "highest_NQR_line_MHz": 0.213}, "Si": {"Vzz_1e21_V_per_m2": -3.47, "asymmetry": 0.4}, "O1": {"Vzz_1e21_V_per_m2": -9.75, "asymmetry": 0.85, "isotope": "17O", "quadrupole_coupling_size_MHz": 6.04, "highest_NQR_line_MHz": 1.64}, "O2": {"Vzz_1e21_V_per_m2": 4.27, "asymmetry": 0.3, "isotope": "17O", "quadrupole_coupling_size_MHz": 2.65, "highest_NQR_line_MHz": 0.78}, "O3": {"Vzz_1e21_V_per_m2": 11.4, "asymmetry": 0.2, "isotope": "17O", "quadrupole_coupling_size_MHz": 7.07, "highest_NQR_line_MHz": 2.1}, "O4": {"Vzz_1e21_V_per_m2": 11.1, "asymmetry": 0.15, "isotope": "17O", "quadrupole_coupling_size_MHz": 6.84, "highest_NQR_line_MHz": 2.04}, "O5": {"Vzz_1e21_V_per_m2": 4.73, "asymmetry": 0.22, "isotope": "17O", "quadrupole_coupling_size_MHz": 2.93, "highest_NQR_line_MHz": 0.869}, "O6": {"Vzz_1e21_V_per_m2": 8.54, "asymmetry": 0.23, "isotope": "17O", "quadrupole_coupling_size_MHz": 5.29, "highest_NQR_line_MHz": 1.57}}}, "structure": {"cell": {"a": 12.672, "b": 7.178, "c": 5.322}, "sites": [["Mn", "4a", 0.0409, 0.1696, 0], ["Mn", "4a", 0.1891, 0.183, 0.4797], ["H", "4a", -0.0006, 0.334, 0.5038], ["H", "4a", 0.0636, 0.4804, 0.6795], ["H", "4a", 0.1187, 0.889, 0.2335], ["H", "4a", 0.1818, 0.4601, 0.1288], ["Si", "4a", 0.1855, 0.7879, 0.7949], ["O", "4a", 0.0518, 0.3432, 0.6446], ["O", "4a", 0.0727, 0.6913, 0.7492], ["O", "4a", 0.0754, 0.9851, 0.3078], ["O", "4a", 0.1762, 0.3256, 0.1316], ["O", "4a", 0.1818, 0.0124, 0.8076], ["O", "4a", 0.2307, 0.7172, 0.0738]], "relaxed_in": "r²SCAN+U+rVV10 (U = 1.7 eV on Mn)", "starting_structure": "a measured one from the Crystallography Open Database"}, "ground_state": {"method": "r²SCAN+U+rVV10", "program": "dft", "energy_above_hull_meV_per_atom": 0, "magnetic_order": "antiferromagnetic"}, "notes_on_the_results": {"notes": ["By Löwdin's projections, Mn1's d orbitals hold 5.22 electrons, and dxy + dx²−y² − (dxz + dyz)/2 − dz² is −0.02, with z along the axis of Vzz; Mn2's d orbitals hold 5.23 electrons, and dxy + dx²−y² − (dxz + dyz)/2 − dz² is +0.03, with z along the axis of Vzz. These counts move charge from anions to cations, so they compare only between sites with like neighbours, and to about 0.03 electron. A positive imbalance makes Vzz more positive, but uneven p orbitals, which aren't counted, often outweigh it.", "Where the asymmetry is near 1, Vzz's sign and axis say little."]}, "run_times": {"this_property": ["r²SCAN+U+rVV10 single point with electric field gradients (52 atoms, 80 k-points, spin-polarised): 2.0 min on 16 vCPUs (AMD EPYC).", "r²SCAN+U+rVV10 single point (52 atoms, 80 k-points, spin-polarised): 2.2 min on 16 vCPUs (AMD EPYC).", "Together these used 68 vCPU-minutes."]}}